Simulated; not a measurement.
{"material": "amorphous SiO₂/largely crystalline HfO₂ with an oxide layer of 75% Nb and 25% Zr", "family": "dipole layers between amorphous silica and largely crystalline hafnia", "design": {"dopant": "Nb", "codopant": "Zr", "share": 25}, "added_cations_1e14_per_cm2": {"Nb": 5.44, "Zr": 1.81}, "method": "Learned potentials made this structure. NEP89 quenched the two films, and PET-MAD relaxed them, and then, with every mass set to 25 u, melted the middle of the stack at 5000 K, held it at 3200 K for 4.5 ps, cooled it to 1400 K in 9 ps and then to 100 K, and relaxed it. r²SCAN at 500 eV (PAW, Γ point, dipole correction) then relaxed it for up to 12 steps, towards 0.12 eV/Å. Atoms tagged 0 stayed where the potentials put them, and those tagged 2 moved as one body. The undoped stacks' and crystalline oxides' values were calculated beforehand in the DFT code, with the same PAW files. A threshold shift is the vacuum step of a blank, which is the same stack with a layer of HfO₂, less this stack's.", "check_against_measurements": "This method missed its check: for six elements, differences between mean shifts were 0.32 V off, where 0.25 was allowed and predicting no change gives 0.44. That supports a large change's direction, and not its size. The other quantities are unchecked. No measured shift was compared for Nb. No measured shift was compared for Zr.", "limits": "There is no silicon channel, gate metal or fixed charge, and the layer was put at the interface by hand. The potentials have no explicit long-range electrostatics. PET-MAD's energies favour large dipoles more than r²SCAN's do, so it probably exaggerates differences between layers. The slab's free faces can set its gap. The melt's height is fixed by an assumed volume for each oxide, which the added thickness mostly repeats.", "note": "This is one small glass. Its step scatters from glass to glass by 0.6 to 1.2 V, depending on the layer, so only the mean of many is a prediction. A state's shares are as the DFT code divides it among the atoms, and another division would give other shares.", "zero_of_the_shifts": "The blank only adds HfO₂ to HfO₂, which should shift nothing, yet its vacuum step lies 0.26 ± 0.05 V from that of the stack with no layer, for an unknown cause. So the zero of these shifts is unsure by about that much, and those from the blank were mostly more negative than the measured ones. This layer's mean shift is negative from the blank and positive from the stack with no layer, so the calculation doesn't show which way it moves a threshold.", "threshold_shift_of_all_cells_V": {"mean": -0.156, "standard_error": 0.06, "cells": 126, "mean_from_the_stack_with_no_layer": 0.112}, "r2SCAN": {"vacuum_step_hafnia_less_silica_eV": -1.504, "slab_gap_eV": 3.2, "highest_filled_state_shares": {"Si": 0.0, "O": 0.95, "Hf": 0.05, "Nb": 0.0, "Zr": 0.0}, "lowest_empty_state_shares": {"Si": 0.01, "O": 0.31, "Hf": 0.04, "Nb": 0.64, "Zr": 0.0}, "threshold_shift_V": 0.344, "largest_force_left_eV_per_angstrom": 0.116, "dopants": {"Nb": {"effective_coordination_number": 4.88, "oxygen_bond_angstrom": 1.938, "share_of_its_oxygens_on_Si": 0.21, "share_of_its_oxygens_on_Hf": 0.57}, "Zr": {"effective_coordination_number": 5.37, "oxygen_bond_angstrom": 2.08, "share_of_its_oxygens_on_Si": 0.4, "share_of_its_oxygens_on_Hf": 0.3}}, "Si_O_Si_bridges": 42, "oxygens_on_one_Si": 12, "O_O_bonds": 0}, "structure_from_the_learned_potentials": {"cell_angstrom": [10.5, 10.5, 30.0], "elements": "Si Si O O Si O Si O Si Si O O O O O O Si O O Si O O Si O O O O O Si O O O O Si O O Si Si O O Si O Si Si O O Si Si O O O O O O Si O O O O O O O Si O O Si O Si Si O O Si O O O O O O Hf O Hf O O O Hf O O O O O O O Hf O O Hf O O O Hf O Hf Hf Hf Hf O Hf O Hf Hf O Hf O O O O O Hf O O Hf Hf O O Hf Hf O O O O O O O O O Hf Hf O O O Hf O Hf Hf O Nb O Zr O Nb Zr O O Nb Nb Nb O Nb O O O O O O O O O O O O O", "tags": "010100001110000111011110010011111110011000011100010101100011100111101110222111122111211111221222111121221221211221212112212121111211122211211112111111111111111111111111111", "positions_angstrom": [[4.026, 0.804, 6.109], [9.729, 3.183, 13.716], [7.85, 9.579, 5.263], [7.816, 6.648, 9.878], [6.425, 9.243, 6.02], [7.815, 1.216, 8.477], [9.622, 6.257, 5.938], [5.628, 2.714, 8.756], [1.295, 5.581, 13.455], [2.918, 2.662, 10.501], [0.525, 6.85, 14.051], [0.784, 2.546, 5.418], [5.471, 4.987, 5.469], [0.204, 5.222, 5.238], [9.85, 6.064, 7.557], [0.309, 4.341, 13.704], [7.159, 2.507, 9.232], [1.92, 9.856, 9.48], [6.724, 6.075, 7.53], [7.147, 5.491, 8.988], [10.407, 4.846, 9.929], [3.533, 4.057, 10.029], [1.352, 1.937, 12.576], [9.876, 7.841, 5.591], [8.093, 5.905, 5.428], [8.795, 7.718, 14.854], [2.8, 4.302, 5.357], [1.184, 4.244, 7.431], [2.932, 4.312, 15.622], [6.972, 2.091, 10.796], [1.541, 6.35, 9.123], [2.164, 1.998, 9.232], [1.703, 3.413, 16.285], [4.757, 4.095, 9.016], [5.726, 5.187, 9.692], [3.598, 0.368, 7.642], [8.024, 10.09, 8.386], [0.712, 6.194, 10.536], [1.524, 5.918, 11.883], [4.524, 2.376, 5.953], [1.084, 0.961, 5.721], [5.212, 10.276, 5.636], [9.383, 9.387, 5.833], [8.609, 7.881, 10.569], [8.307, 3.751, 13.236], [4.187, 1.695, 10.841], [1.238, 4.073, 5.819], [2.177, 0.593, 8.431], [4.113, 4.438, 7.61], [3.599, 9.476, 11.47], [6.049, 7.687, 5.622], [1.089, 8.896, 12.043], [2.629, 0.649, 5.24], [8.277, 9.293, 9.797], [5.595, 1.81, 11.622], [6.734, 9.429, 7.623], [9.28, 9.691, 7.438], [1.032, 0.646, 7.309], [10.253, 2.113, 12.638], [2.057, 3.153, 11.776], [4.031, 3.113, 15.184], [10.432, 10.447, 5.14], [4.257, 4.004, 6.052], [8.362, 8.097, 12.181], [7.872, 3.976, 8.949], [2.055, 9.776, 11.108], [10.155, 7.414, 10.563], [0.467, 5.274, 8.451], [4.627, 9.733, 12.682], [2.636, 5.153, 14.262], [1.666, 0.762, 11.56], [6.55, 6.152, 5.936], [5.409, 9.754, 24.049], [7.875, 8.334, 22.706], [2.859, 9.877, 24.162], [6.122, 4.458, 15.598], [6.072, 4.256, 18.222], [0.089, 1.164, 22.131], [10.468, 5.005, 20.056], [10.382, 9.905, 24.205], [9.711, 1.33, 23.852], [7.781, 2.664, 17.103], [0.125, 8.181, 22.109], [9.458, 6.667, 20.177], [9.478, 4.668, 23.719], [5.14, 0.947, 16.179], [5.744, 0.387, 12.358], [1.602, 6.919, 16.499], [6.767, 2.222, 14.796], [9.19, 10.416, 13.746], [2.97, 6.535, 24.089], [7.899, 4.482, 22.535], [1.989, 8.987, 16.701], [0.474, 2.994, 23.998], [8.344, 6.36, 24.18], [6.63, 9.939, 22.479], [1.512, 6.43, 20.278], [8.478, 10.491, 16.881], [2.344, 0.492, 16.524], [10.148, 3.469, 16.997], [5.438, 1.278, 22.243], [7.865, 10.426, 18.737], [4.114, 8.217, 23.6], [1.804, 2.99, 22.473], [0.214, 8.185, 19.788], [2.626, 8.244, 22.186], [1.515, 9.94, 22.555], [6.011, 3.157, 20.528], [4.166, 1.03, 23.853], [0.223, 1.132, 19.995], [3.488, 5.209, 16.825], [9.536, 8.009, 23.757], [0.284, 6.42, 24.061], [5.215, 5.097, 22.048], [2.704, 4.782, 22.245], [8.713, 1.574, 19.812], [5.691, 1.721, 24.86], [4.885, 1.199, 20.149], [4.359, 6.831, 19.102], [8.561, 2.94, 24.561], [6.84, 6.309, 22.662], [7.487, 3.049, 19.131], [7.949, 0.85, 23.131], [6.812, 9.944, 20.488], [4.233, 4.918, 23.754], [5.246, 5.04, 19.954], [0.127, 4.844, 22.1], [1.9, 8.302, 18.563], [3.322, 4.51, 19.462], [3.39, 2.994, 23.923], [5.312, 8.312, 21.939], [3.033, 1.797, 19.761], [0.968, 3.051, 20.524], [5.462, 6.746, 24.036], [2.644, 1.126, 22.331], [1.597, 6.444, 22.491], [2.557, 6.264, 18.307], [9.617, 9.829, 19.423], [5.922, 4.273, 24.54], [4.288, 9.878, 19.839], [8.144, 0.76, 15.141], [9.172, 4.089, 18.798], [5.478, 8.3, 19.893], [6.751, 2.787, 23.621], [9.605, 2.468, 15.193], [3.43, 1.177, 15.234], [6.157, 7.335, 15.699], [10.198, 8.759, 13.476], [0.521, 9.025, 15.376], [6.533, 4.014, 13.792], [7.004, 7.652, 13.772], [2.015, 1.732, 14.016], [4.074, 2.683, 17.634], [10.162, 7.048, 16.085], [5.758, 8.964, 16.307], [5.858, 2.858, 16.601], [9.922, 7.722, 17.763], [2.487, 3.065, 18.477], [6.555, 5.785, 13.249], [0.664, 2.011, 18.186], [6.465, 8.924, 18.108], [6.745, 9.703, 14.861], [9.718, 5.233, 16.201], [3.922, 8.731, 16.388], [1.085, 4.704, 18.304], [3.824, 10.276, 14.015], [5.364, 8.358, 12.961], [5.399, 3.101, 12.597], [6.272, 1.352, 18.651], [1.285, 9.998, 20.538], [6.571, 6.531, 20.507]]}, "structure_after_r2SCAN": {"cell_angstrom": [10.5, 10.5, 30.0], "elements": "Si Si O O Si O Si O Si Si O O O O O O Si O O Si O O Si O O O O O Si O O O O Si O O Si Si O O Si O Si Si O O Si Si O O O O O O Si O O O O O O O Si O O Si O Si Si O O Si O O O O O O Hf O Hf O O O Hf O O O O O O O Hf O O Hf O O O Hf O Hf Hf Hf Hf O Hf O Hf Hf O Hf O O O O O Hf O O Hf Hf O O Hf Hf O O O O O O O O O Hf Hf O O O Hf O Hf Hf O Nb O Zr O Nb Zr O O Nb Nb Nb O Nb O O O O O O O O O O O O O", "tags": "010100001110000111011110010011111110011000011100010101100011100111101110222111122111211111221222111121221221211221212112212121111211122211211112111111111111111111111111111", "positions_angstrom": [[4.026, 0.804, 6.109], [9.6, 3.109, 13.766], [7.85, 9.579, 5.263], [7.783, 6.662, 9.919], [6.425, 9.243, 6.02], [7.815, 1.216, 8.477], [9.622, 6.257, 5.938], [5.628, 2.714, 8.756], [1.144, 5.554, 13.502], [2.862, 2.652, 10.507], [0.452, 6.866, 14.1], [0.784, 2.546, 5.418], [5.471, 4.987, 5.469], [0.204, 5.222, 5.238], [9.85, 6.064, 7.557], [0.102, 4.348, 13.728], [7.149, 2.496, 9.248], [1.88, 9.87, 9.495], [6.724, 6.075, 7.53], [7.123, 5.505, 9.005], [10.382, 4.821, 9.918], [3.511, 4.034, 10.033], [1.326, 1.939, 12.61], [9.876, 7.841, 5.591], [8.093, 5.905, 5.428], [8.762, 7.753, 14.921], [2.8, 4.302, 5.357], [1.184, 4.244, 7.431], [2.707, 4.197, 15.703], [6.917, 2.02, 10.799], [1.53, 6.333, 9.167], [2.12, 2.005, 9.222], [1.465, 3.309, 16.326], [4.74, 4.087, 9.022], [5.693, 5.197, 9.691], [3.598, 0.368, 7.642], [8.024, 10.09, 8.386], [0.664, 6.161, 10.557], [1.426, 5.887, 11.938], [4.524, 2.376, 5.953], [1.084, 0.961, 5.721], [5.212, 10.276, 5.636], [9.383, 9.387, 5.833], [8.597, 7.897, 10.598], [8.183, 3.616, 13.19], [4.128, 1.667, 10.813], [1.238, 4.073, 5.819], [2.177, 0.593, 8.431], [4.113, 4.438, 7.61], [3.482, 9.423, 11.515], [6.049, 7.687, 5.622], [0.925, 9.019, 12.098], [2.629, 0.649, 5.24], [8.278, 9.299, 9.804], [5.521, 1.792, 11.608], [6.734, 9.429, 7.623], [9.28, 9.691, 7.438], [1.032, 0.646, 7.309], [10.224, 2.041, 12.737], [2.009, 3.164, 11.8], [3.849, 3.046, 15.267], [10.432, 10.447, 5.14], [4.257, 4.004, 6.052], [8.356, 8.152, 12.217], [7.846, 3.981, 9.0], [1.959, 9.794, 11.128], [10.133, 7.401, 10.575], [0.467, 5.274, 8.451], [4.54, 9.679, 12.699], [2.44, 5.076, 14.367], [1.672, 0.812, 11.548], [6.55, 6.152, 5.936], [5.028, 9.578, 24.242], [7.493, 8.159, 22.899], [2.478, 9.702, 24.355], [5.914, 4.503, 15.564], [5.844, 4.076, 18.284], [-0.292, 0.989, 22.31], [10.176, 4.844, 20.175], [10.001, 9.729, 24.398], [9.329, 1.155, 24.045], [7.465, 2.387, 17.114], [-0.254, 7.985, 22.301], [9.217, 6.536, 20.169], [9.096, 4.492, 23.912], [5.08, 0.977, 16.163], [5.605, 0.398, 12.419], [1.536, 6.81, 16.605], [6.571, 2.294, 14.759], [9.049, 10.444, 14.108], [2.589, 6.359, 24.283], [7.518, 4.307, 22.728], [2.046, 8.829, 16.833], [0.093, 2.818, 24.192], [7.962, 6.184, 24.373], [6.249, 9.763, 22.672], [1.232, 6.258, 20.41], [7.643, 10.122, 16.976], [2.291, 0.351, 16.578], [10.015, 3.397, 17.07], [5.057, 1.103, 22.436], [7.549, 10.14, 18.98], [3.732, 8.041, 23.793], [1.422, 2.814, 22.666], [0.008, 8.045, 19.849], [2.245, 8.068, 22.379], [1.134, 9.765, 22.749], [5.812, 2.968, 20.607], [3.784, 0.855, 24.046], [-0.065, 0.991, 20.129], [3.269, 4.999, 16.981], [9.155, 7.834, 23.95], [-0.098, 6.244, 24.254], [4.857, 4.852, 22.221], [2.323, 4.606, 22.438], [8.443, 1.364, 19.945], [5.31, 1.545, 25.054], [4.645, 1.004, 20.305], [4.116, 6.601, 19.269], [8.18, 2.764, 24.754], [6.458, 6.133, 22.855], [7.233, 2.786, 19.142], [7.568, 0.674, 23.324], [6.498, 9.776, 20.702], [3.852, 4.742, 23.947], [5.019, 4.828, 20.14], [-0.29, 4.718, 22.244], [1.762, 8.154, 18.696], [3.104, 4.324, 19.616], [3.009, 2.819, 24.116], [4.931, 8.142, 22.125], [2.809, 1.668, 19.925], [0.644, 2.882, 20.718], [5.081, 6.571, 24.23], [2.262, 0.95, 22.524], [1.216, 6.269, 22.685], [2.328, 6.079, 18.471], [9.439, 9.699, 19.342], [5.541, 4.098, 24.734], [4.003, 9.706, 19.97], [7.759, 0.772, 15.331], [8.932, 3.86, 18.868], [5.149, 8.104, 20.063], [6.37, 2.612, 23.814], [9.384, 2.473, 15.27], [3.354, 1.039, 15.276], [6.255, 7.301, 15.774], [10.147, 8.866, 13.65], [0.553, 8.961, 15.512], [6.438, 4.024, 13.746], [6.967, 7.717, 13.766], [1.985, 1.688, 14.046], [3.846, 2.503, 17.709], [10.092, 6.994, 16.134], [5.886, 8.888, 16.47], [5.573, 2.964, 16.592], [9.823, 7.611, 17.821], [2.291, 2.883, 18.593], [6.604, 5.813, 13.3], [0.473, 1.86, 18.31], [6.299, 8.55, 18.414], [6.528, 9.66, 14.803], [9.629, 5.181, 16.299], [4.018, 8.701, 16.603], [0.872, 4.523, 18.45], [3.729, 10.131, 14.068], [5.327, 8.306, 12.87], [5.322, 3.143, 12.519], [6.032, 1.076, 18.845], [0.943, 9.828, 20.726], [6.268, 6.34, 20.739]]}, "run_times": ["melt and quench of 2 cells with the learned potential PET-MAD, 64 runs (171 atoms): 4,089 to 6,558 s each on 4 vCPUs (AMD EPYC).", "r²SCAN relaxation, 128 runs (171 atoms): 105 to 1,025 s each on 16 vCPUs (AMD EPYC, Intel Xeon).", "HSE06 single point, 4 runs (171 atoms): 503 to 756 s each on 16 vCPUs (AMD EPYC)."]}